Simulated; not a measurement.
{"material": "amorphous Ge₄₈Se₂₇Te₂₅", "nominal_atomic_percent": {"Ge": 48.0, "Se": 27.0, "Te": 25.0}, "how_its_cells_were_made": "A learned potential (a NEP) cooled 6 melts of about 100 atoms (starting temperature 1200 K) at 0.7 K/ps, under 0.3 GPa, and another, PET-MAD, annealed them. VASP, in r²SCAN+rVV10 without spin, then relaxed each glass's atoms and volume at 0 K. The melts were cooled under a load, which was chosen to bring six trial glasses near their measured densities. So fast a quench leaves more disorder than a real glass has, and the composition may really crystallise or unmix.", "cell": "Number 1 of 6. One cell's values scatter about the glass's.", "atoms_in_the_cell": {"Ge": 48, "Se": 27, "Te": 25}, "structure": {"method": "A learned potential's quench, last relaxed in r²SCAN+rVV10 by our DFT code.", "cubic_cell_side_angstrom": 14.227, "positions_angstrom": {"Ge": [[11.95, 2.57, 11.3], [8.65, 8.25, 8.1], [12.71, 2.64, 1.45], [4.5, 4.46, 9.78], [1.3, 11.88, 10.56], [3.0, 0.53, 10.72], [3.51, 4.48, 4.33], [1.89, 7.01, 10.77], [9.45, 9.02, 0.3], [1.07, 14.08, 6.99], [7.81, 7.05, 2.5], [8.02, 11.36, 10.9], [6.54, 11.94, 7.26], [12.62, 5.76, 13.33], [4.09, 3.95, 13.95], [3.95, 9.24, 8.93], [0.93, 2.23, 8.56], [10.79, 0.09, 5.11], [9.55, 1.04, 2.3], [3.86, 13.31, 4.91], [4.14, 7.8, 2.27], [12.6, 9.72, 7.96], [11.87, 13.75, 9.15], [1.21, 10.96, 5.32], [8.25, 0.06, 5.46], [9.52, 3.98, 14.01], [13.27, 9.29, 12.68], [5.1, 12.8, 13.52], [8.21, 0.36, 13.11], [1.63, 4.37, 0.52], [11.18, 2.73, 7.54], [10.24, 10.41, 4.81], [10.07, 11.54, 12.38], [1.18, 12.36, 13.21], [0.55, 7.5, 2.54], [6.87, 2.15, 4.75], [1.95, 10.93, 0.93], [5.5, 10.71, 1.09], [8.27, 10.66, 8.53], [11.39, 7.04, 6.11], [3.6, 5.35, 7.64], [5.71, 7.95, 10.28], [12.13, 13.06, 12.0], [5.81, 2.27, 1.02], [6.8, 3.84, 6.65], [9.29, 6.11, 4.99], [4.05, 11.86, 8.02], [13.52, 5.51, 3.45]], "Se": [[10.7, 4.7, 11.92], [13.95, 3.54, 13.44], [7.6, 14.09, 7.75], [7.98, 7.21, 0.03], [1.17, 6.74, 0.36], [13.14, 11.04, 10.84], [11.05, 2.16, 3.95], [3.69, 10.79, 5.82], [5.45, 5.82, 6.16], [6.56, 14.13, 0.87], [0.54, 11.7, 7.67], [3.6, 0.04, 7.31], [11.69, 4.91, 2.04], [2.51, 9.47, 10.96], [6.04, 8.95, 3.11], [7.57, 6.68, 9.49], [2.32, 3.7, 6.54], [2.49, 7.66, 3.98], [10.73, 1.74, 0.14], [9.0, 4.65, 7.02], [12.53, 9.09, 5.44], [3.65, 11.92, 2.29], [12.48, 0.53, 6.84], [13.3, 12.97, 14.18], [8.06, 8.13, 5.83], [10.95, 7.58, 8.47], [10.68, 9.08, 12.37]], "Te": [[5.12, 5.44, 1.75], [13.08, 3.93, 9.14], [6.49, 9.68, 12.1], [3.57, 9.0, 0.0], [0.26, 0.45, 10.63], [13.39, 5.32, 6.05], [6.5, 13.58, 11.17], [4.46, 1.85, 3.76], [2.06, 7.44, 7.98], [10.57, 11.61, 7.66], [8.85, 11.55, 0.48], [7.25, 12.01, 4.66], [2.92, 0.25, 13.51], [7.87, 3.27, 2.54], [1.18, 13.6, 4.3], [2.44, 3.25, 10.8], [1.09, 3.59, 3.03], [11.52, 12.46, 3.5], [10.37, 8.46, 2.65], [13.97, 9.93, 2.06], [7.28, 2.88, 12.79], [5.06, 5.92, 11.89], [9.97, 1.43, 9.74], [6.15, 2.7, 8.93], [13.42, 7.17, 10.95]]}}, "density": {"method": "The volume that VASP's r²SCAN+rVV10 gave after the learned potential's quench.", "known_error": "It was about 4% under the measured density in 32 chalcogenide glasses and films.", "g_per_cm3": 5.08}, "thermal_conductivity": {"method": "Calculated by the harmonic theory of Allen and Feldman, in r²SCAN+rVV10 without spin, by our plane-wave PAW DFT code. That relaxed the cell's atoms again at its volume, to 0.003 eV/Å, and found its force constants by perturbation theory, at 300 eV and Γ. They were interpolated to 4×4×4 wavevectors, with the long-ranged forces of the Born charges. A mode's diffusivity sums its couplings to the others by the heat flux, and we gave that sum's delta function a Gaussian's standard deviation of 0.37 meV, which is four spacings of the lower half of the modes. The modes have Bose–Einstein statistics, and the structure is frozen at every temperature. Anharmonicity, the long free paths of sound waves, any electrons' heat and a film's interfaces are left out.", "known_error": "It usually reads low, and it failed its check on changes. For about 35 chalcogenide glasses and films at room temperature, it gave a median of about 0.75 of the measured value, and 0.6 to 1.15 for eight in ten. Most bulk selenides read about 0.7, as did Ge₂Sb₂Te₅, the best-measured film, while one laboratory's films and two Te-rich glasses mostly read high. It followed the changes among bulk Ge–Ga–Se glasses, but among like tellurides it did worse than assuming none. Other temperatures are unchecked, and many such glasses soften or crystallise below 600 K.", "at_300_k_w_per_m_k": 0.187, "along_x_y_and_z_at_300_k_w_per_m_k": [0.201, 0.19, 0.169], "by_temperature_w_per_m_k": {"100 K": 0.169, "150 K": 0.179, "200 K": 0.183, "250 K": 0.185, "300 K": 0.187, "400 K": 0.188, "500 K": 0.188, "600 K": 0.189}}, "dielectric_response": {"method": "Perturbation theory in r²SCAN+rVV10 by our DFT code, on one shifted k-point, with the ions' part from the harmonic modes at Γ. One soft mode can dominate that part in a cell.", "known_error": "These weren't checked against measurements, and defect levels in a quenched cell's gap can inflate them. In 99 chalcogenide cells the electronic constant was a median 6% above that of a method in VASP, and the static one 9%. In this cell, the program warned that the k-points may be too few for this response.", "electronic_dielectric_constant": 16.2, "static_dielectric_constant": 29.4, "mean_born_charges_e": {"Ge": 2.2, "Se": -2.28, "Te": -1.77}}, "run_times": ["r²SCAN+rVV10 relaxation, perturbation theory with a field and Allen–Feldman sums in our DFT code (100 atoms): 962 s on 16 vCPUs (AMD EPYC)."]}